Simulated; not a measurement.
{"formula": "Pr2Co3Ge5", "space_group": "Ibam", "property": "relaxed structure and formation energy", "method": {"name": "r²SCAN", "program": "our DFT code", "known_error": "On magnetic metals in our tests, it missed measured formation enthalpies by 0.08 eV per atom and volumes by 2% on average. Its competing phases and elements may have used any of our builds. Put on one zero, their energies agreed within 0.13 meV per atom in nine of ten, but about one magnetic run in fifty ended in another state."}, "notes": ["The hull is built from a list of measured and predicted phases of these elements, in the same method. Most of those were relaxed by a learned potential and then loosely by DFT, which in a few left the potential's cell as it was.", "The states at the Fermi level are averaged over about 0.1 eV.", "A label such as Co1 counts that element's sites, in the structure's order.", "The formation energy is relative to double hcp Pr, ferromagnetic fcc Co (lower in r²SCAN than its usual form) and diamond Ge.", "Pr is calculated as trivalent, with its 4f electrons held in the core, so their moment and levels are left out. Its PAW file is pslibrary's, regenerated with an added f projector that was set by agreement with VASP.", "Holding 4f in the core leaves false steps in formation energy from one lanthanide to the next. The energy above the hull mostly cancels these steps. r²SCAN puts the magnetic metals Cr, Fe and Co too low in energy beside many of their compounds, so one that has been made can seem unstable, most of all where that element is among its competing phases. In our tests, the formation energies of CoSb, Co₂P, Zr₂Co, HfCo₂, FeGe, FeSi and Cr₃Si lay about 0.1 to 0.2 eV per atom above measured ones, but those of Pt's alloys with Cr or Fe (CrPt₃, FePt, FePt₃ and Fe₃Pt) lay about as far below. A frozen 4f shell overstates the lanthanides' contraction.", "r²SCAN can give a metal moments that are too large, or that the real one lacks, and can choose the wrong order."], "caution": "Some of these results are doubtful; see the notes after them.", "structure": {"cell": {"a": 9.754, "b": 11.865, "c": 5.92}, "sites": [["Pr", "8j", 0.2394, 0.3676, 0], ["Co", "4a", 0, 0, 0.25], ["Co", "8j", 0.1079, 0.6353, 0], ["Ge", "4b", 0.5, 0, 0.25], ["Ge", "8g", 0, 0.2377, 0.25], ["Ge", "8j", 0.1557, 0.0998, 0]], "relaxed_in": "r²SCAN", "before_relaxation": {"source": "a calculated one from the Materials Project", "space_group": "C2/c", "cell": {"a": 11.375, "b": 11.977, "c": 5.897, "beta": 120.31}, "sites": [["Pr", "8f", 0.2346, 0.1366, 0.2348], ["Co", "4e", 0, 0.5026, 0.25], ["Co", "8f", 0.1019, 0.138, 0.6143], ["Ge", "4e", 0, 0.0052, 0.25], ["Ge", "4e", 0, 0.2691, 0.25], ["Ge", "4e", 0, 0.7228, 0.25], ["Ge", "8f", 0.1623, 0.4048, 0.1652]]}}, "values": {"formation_energy_eV_per_atom": -0.517, "energy_above_hull_meV_per_atom": 11, "band_gap_eV": 0.0, "states_at_fermi_level_per_eV_per_atom": 0.52, "unenhanced_sommerfeld_coefficient_mJ_per_K2_per_mol_of_atoms": 1.23, "density_g_per_cm3": 7.97, "volume_Å3_per_atom": 17.13, "magnetic_order_without_4f_moments": "ferromagnetic", "kind_of_order_is_decided_in_this_method": false, "net_moment_without_4f_moments_μB_per_formula_unit": 0.9, "dimensions_of_bonding": 3, "is_polar": false, "nearest_neighbours_Å": {"Co–Ge": 2.34, "Pr–Ge": 2.94}, "neighbours": {"Pr": "10 Ge at 2.94 to 3.28 Å and 7 Co at 3.13 to 3.43 Å", "Co1": "6 Ge (4 at 2.43 and 2 at 2.82 Å), 2 Co at 2.96 Å and 4 Pr at 3.33 Å", "Co2": "5 Ge (1 at 2.34, 2 at 2.36 and 2 at 2.42 Å) and 5 Pr at 3.13 to 3.43 Å", "Ge1": "4 Co at 2.42 Å, 4 Ge (2 at 2.96 and 2 at 3.11 Å) and 4 Pr at 3.18 Å", "Ge2": "3 Co (2 at 2.36 and 1 at 2.82 Å, the nearest two 101° apart), 4 Ge (2 at 2.68 and 2 at 2.96 Å) and 4 Pr (2 at 3.16 and 2 at 3.20 Å) [1 more Ge at 3.11 Å]", "Ge3": "3 Co (1 at 2.34 and 2 at 2.43 Å), 2 Ge at 2.68 Å and 4 Pr (1 at 2.94, 2 at 3.16 and 1 at 3.28 Å)"}, "lowest_mixture_of_other_formulas": [{"formula": "PrCoGe3", "space_group": "I4mm", "share_of_atoms": 0.5, "formation_energy_eV_per_atom": -0.522, "structure_is_from": "the Materials Project"}, {"formula": "PrCo2Ge2", "space_group": "I4/mmm", "share_of_atoms": 0.5, "formation_energy_eV_per_atom": -0.533, "structure_is_from": "the Materials Project"}], "energy_above_that_mixture_meV_per_atom": 11}, "measured": ["Measurements find no magnetic order, down to 2 K (quoted by Anand et al., arXiv:1206.6549, 2012). The calculation holds the 4f electrons of Pr in the core, and so leaves out their moments.", "The measured effective moment of the f ion is 3.76 μB, fitted above 50 K, from the magnetic susceptibility, on a polycrystal (Layek et al., arXiv:0908.3880, 2009)."], "notes_on_the_results": {"notes": ["DFT reaches this structure both by itself and after a learned potential has taken the relaxation's first steps. No distortion of lower symmetry was looked for, except any that an order of spins or orbitals brings, so the crystal may be unstable against one.", "Another state ties with parallel spins, which are shown by convention.", "The crystal's relaxation began in space group C2/c with 20 atoms in the primitive cell, and ended within 0.03 Å of the higher symmetry of space group Ibam.", "No other structure of this formula was found to lie lower.", "The relaxed crystal is itself among the listed phases, one from the Materials Project, and the Materials Project or the COD lists a sample in that entry's space group, which needn't be the relaxed crystal's.", "The magnetic order is undecided, since the lowest states are too close to rank with confidence."]}, "run_times": {"relaxation_and_ground_state": ["The learned potential PET-OMat, first guess at the structure, which DFT may not use (20 atoms): 7 s on 4 vCPUs (AMD EPYC).", "Our DFT code, r²SCAN single point, 2 runs (20 atoms, 32 k-points, spin-polarised): 33 to 35 s each on 4 vCPUs (AMD EPYC).", "Our DFT code, r²SCAN single point, 12 runs: from 12 s (20 atoms, 144 k-points, light settings) to 92 s (80 atoms, 36 k-points, spin-polarised, light settings) on 16 vCPUs, summing to 8.9 min.", "Our DFT code, r²SCAN relaxation, 4 runs (spin-polarised): from 25 s (20 atoms, 45 k-points, 5 steps) to 3.4 min (40 atoms, 160 k-points, 3 steps) on 16 vCPUs (AMD EPYC), summing to 8.2 min.", "Our DFT code, r²SCAN single point with band energies (20 atoms, 320 k-points, bands at 137 k-points, spin-polarised): 83 s on 16 vCPUs (AMD EPYC).", "Together these used 5.0 vCPU-hours."]}}